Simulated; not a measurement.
{"material": "amorphous SiO₂/largely crystalline HfO₂ with an oxide layer of 50% Ca and 50% Ta", "family": "dipole layers between amorphous silica and largely crystalline hafnia", "design": {"dopant": "Ta", "codopant": "Ca", "share": 50}, "added_cations_1e14_per_cm2": {"Ca": 3.63, "Ta": 3.63}, "method": "Learned potentials made this structure. NEP89 quenched the two films, and PET-MAD relaxed them, and then, with every mass set to 25 u, melted the middle of the stack at 5000 K, held it at 3200 K for 4.5 ps, cooled it to 1400 K in 9 ps and then to 100 K, and relaxed it. r²SCAN at 500 eV (PAW, Γ point, dipole correction) then relaxed it for up to 12 steps, towards 0.12 eV/Å. Atoms tagged 0 stayed where the potentials put them, and those tagged 2 moved as one body. The undoped stacks' and crystalline oxides' values were calculated beforehand in the DFT code, with the same PAW files. A threshold shift is the vacuum step of a blank, which is the same stack with a layer of HfO₂, less this stack's.", "check_against_measurements": "This method missed its check: for six elements, differences between mean shifts were 0.32 V off, where 0.25 was allowed and predicting no change gives 0.44. That supports a large change's direction, and not its size. The other quantities are unchecked. No measured shift was compared for Ca.", "limits": "There is no silicon channel, gate metal or fixed charge, and the layer was put at the interface by hand. The potentials have no explicit long-range electrostatics. PET-MAD's energies favour large dipoles more than r²SCAN's do, so it probably exaggerates differences between layers. The slab's free faces can set its gap. The melt's height is fixed by an assumed volume for each oxide, which the added thickness mostly repeats.", "note": "This is one small glass. Its step scatters from glass to glass by 0.6 to 1.2 V, depending on the layer, so only the mean of many is a prediction. A state's shares are as the DFT code divides it among the atoms, and another division would give other shares.", "zero_of_the_shifts": "The blank only adds HfO₂ to HfO₂, which should shift nothing, yet its vacuum step lies 0.26 ± 0.05 V from that of the stack with no layer, for an unknown cause. So the zero of these shifts is unsure by about that much, and those from the blank were mostly more negative than the measured ones.", "threshold_shift_of_all_cells_V": {"mean": -0.554, "standard_error": 0.076, "cells": 128, "mean_from_the_stack_with_no_layer": -0.289}, "r2SCAN": {"vacuum_step_hafnia_less_silica_eV": -2.265, "slab_gap_eV": 3.423, "highest_filled_state_shares": {"O": 0.95, "Si": 0.04, "Hf": 0.0, "Ca": 0.01, "Ta": 0.01}, "lowest_empty_state_shares": {"O": 0.38, "Si": 0.0, "Hf": 0.09, "Ca": 0.0, "Ta": 0.53}, "threshold_shift_V": 0.36, "largest_force_left_eV_per_angstrom": 0.063, "dopants": {"Ca": {"effective_coordination_number": 4.16, "oxygen_bond_angstrom": 2.294, "share_of_its_oxygens_on_Si": 0.56, "share_of_its_oxygens_on_Hf": 0.39}, "Ta": {"effective_coordination_number": 5.35, "oxygen_bond_angstrom": 1.969, "share_of_its_oxygens_on_Si": 0.06, "share_of_its_oxygens_on_Hf": 0.72}}, "Si_O_Si_bridges": 42, "oxygens_on_one_Si": 12, "O_O_bonds": 0}, "structure_from_the_learned_potentials": {"cell_angstrom": [10.5, 10.5, 29.0], "elements": "O O O O O Si O Si O O O O Si O Si O Si O Si O O O O Si O Si Si Si O Si O O O Si O Si Si O Si Si O O Si O O Si O Si O O O O O O O Si Si O O O O Si O O O O O O Si O O Si O Hf O O O O Hf Hf O O Hf O O Hf O O Hf O Hf O O O O O Hf O Hf O O O O O O O Hf O O O Hf Hf Hf O O Hf O Hf Hf O O O Hf Hf Hf O O O O O O Hf Hf Hf O O Hf O O O O O O Hf O O O Ca Ca Ca O O O Ta Ca Ta O O Ta O O O O Ta O O", "tags": "0001011101010110011000000001011011100000001011011100110001011111101111011222212112112211212122221211222212212112211212122211112221121112111112121111111111111111111111", "positions_angstrom": [[1.98, 3.914, 7.836], [7.871, 2.614, 7.954], [5.545, 5.747, 6.458], [5.464, 8.481, 10.387], [4.013, 0.08, 5.878], [0.388, 0.295, 11.79], [4.366, 5.82, 10.406], [1.917, 4.217, 11.116], [9.98, 6.447, 5.076], [9.438, 8.251, 14.796], [4.756, 4.007, 8.226], [8.643, 6.464, 16.474], [0.583, 4.335, 8.566], [7.555, 9.61, 9.417], [4.119, 9.117, 11.12], [0.914, 9.46, 8.816], [7.845, 2.907, 6.339], [1.088, 3.303, 12.079], [2.064, 10.412, 9.401], [8.814, 4.104, 5.818], [8.344, 1.584, 5.504], [6.611, 7.559, 8.135], [1.002, 4.284, 5.422], [5.262, 9.753, 6.494], [1.362, 9.98, 6.302], [8.335, 0.04, 6.026], [10.143, 5.045, 5.917], [8.28, 10.36, 10.701], [5.351, 8.254, 5.87], [8.681, 6.84, 14.95], [9.795, 9.795, 11.064], [2.798, 0.661, 8.13], [7.27, 6.136, 11.238], [9.321, 1.445, 14.158], [9.836, 1.225, 12.645], [9.176, 7.733, 5.715], [5.084, 4.227, 6.656], [10.095, 8.07, 7.011], [2.203, 3.553, 6.248], [0.196, 9.522, 7.367], [6.27, 3.27, 6.088], [4.989, 9.603, 8.081], [8.592, 4.222, 13.994], [9.394, 0.018, 7.281], [8.5, 1.395, 10.193], [4.591, 4.274, 9.846], [2.123, 1.965, 5.943], [3.871, 6.224, 11.918], [7.354, 10.135, 11.992], [7.72, 3.957, 12.666], [6.756, 10.362, 6.365], [8.835, 9.25, 5.097], [3.803, 7.834, 12.107], [4.446, 10.476, 11.797], [10.26, 2.956, 8.738], [2.582, 0.539, 6.53], [6.294, 7.138, 6.588], [2.983, 9.256, 10.022], [7.734, 7.048, 5.907], [7.174, 6.858, 14.314], [8.451, 4.019, 10.145], [7.32, 4.577, 11.152], [5.931, 3.795, 10.664], [2.445, 5.457, 12.147], [1.36, 0.818, 10.567], [10.331, 5.324, 7.519], [3.257, 3.536, 10.424], [1.024, 4.976, 9.97], [8.762, 2.693, 9.289], [4.816, 5.754, 13.16], [3.7, 4.014, 5.84], [6.176, 8.861, 8.991], [8.598, 1.826, 16.951], [1.816, 7.371, 22.396], [5.313, 0.688, 23.924], [0.065, 1.002, 22.097], [5.312, 3.495, 23.862], [3.466, 2.631, 18.172], [8.816, 2.121, 22.391], [5.298, 1.173, 18.626], [8.892, 7.651, 20.205], [1.813, 0.688, 23.919], [5.479, 6.681, 18.378], [1.44, 10.279, 12.944], [5.317, 8.748, 23.87], [5.316, 7.372, 22.4], [5.327, 10.154, 20.031], [1.762, 7.708, 20.227], [3.566, 10.037, 23.495], [10.412, 5.236, 18.182], [0.067, 10.039, 23.493], [7.068, 7.967, 18.264], [3.565, 1.003, 22.104], [8.816, 5.936, 23.921], [5.311, 5.935, 23.924], [7.069, 8.78, 21.919], [3.521, 3.775, 19.893], [0.065, 6.255, 22.102], [10.391, 9.277, 16.21], [5.369, 7.679, 20.277], [1.814, 5.935, 23.917], [3.565, 6.255, 22.101], [1.812, 3.496, 23.856], [7.065, 6.256, 22.108], [7.483, 4.229, 15.21], [3.559, 3.525, 21.906], [0.063, 4.784, 23.486], [3.534, 0.086, 18.442], [0.065, 8.776, 21.916], [8.773, 4.934, 20.076], [0.064, 4.02, 19.744], [3.561, 4.785, 23.488], [5.314, 2.121, 22.395], [8.98, 10.192, 20.001], [5.192, 1.369, 16.532], [7.067, 10.038, 23.5], [5.28, 2.445, 20.272], [1.814, 2.12, 22.388], [7.101, 9.166, 19.847], [1.818, 8.746, 23.865], [8.814, 3.497, 23.86], [0.06, 3.526, 21.903], [5.754, 5.446, 14.867], [6.855, 2.434, 16.13], [0.105, 8.895, 19.768], [10.214, 0.5, 15.128], [7.063, 3.529, 21.909], [7.065, 1.006, 22.11], [8.817, 8.748, 23.873], [6.53, 2.877, 18.111], [3.677, 7.674, 18.296], [7.063, 4.786, 23.492], [6.953, 3.962, 19.756], [3.561, 8.958, 19.8], [10.417, 7.967, 17.924], [8.82, 0.689, 23.921], [8.809, 6.421, 18.458], [2.038, 2.243, 20.231], [1.922, 4.89, 19.749], [5.042, 6.184, 16.465], [7.182, 0.316, 18.478], [3.574, 8.779, 21.914], [0.069, 0.002, 18.016], [8.816, 7.374, 22.401], [7.699, 1.42, 14.459], [1.693, 10.208, 19.898], [5.046, 5.028, 19.622], [1.811, 6.396, 17.994], [5.793, 0.868, 13.09], [6.791, 7.902, 12.269], [5.092, 3.487, 15.237], [7.093, 5.382, 18.321], [2.142, 1.212, 16.575], [2.283, 0.219, 14.619], [1.306, 4.148, 14.028], [1.855, 1.12, 18.574], [3.99, 10.348, 14.45], [0.206, 2.369, 18.565], [9.005, 1.177, 18.644], [2.53, 4.323, 16.161], [9.456, 5.61, 14.087], [1.704, 9.154, 15.673], [2.632, 2.215, 14.423], [3.452, 2.759, 16.085], [8.614, 2.406, 20.076], [9.687, 3.071, 14.374]]}, "structure_after_r2SCAN": {"cell_angstrom": [10.5, 10.5, 29.0], "elements": "O O O O O Si O Si O O O O Si O Si O Si O Si O O O O Si O Si Si Si O Si O O O Si O Si Si O Si Si O O Si O O Si O Si O O O O O O O Si Si O O O O Si O O O O O O Si O O Si O Hf O O O O Hf Hf O O Hf O O Hf O O Hf O Hf O O O O O Hf O Hf O O O O O O O Hf O O O Hf Hf Hf O O Hf O Hf Hf O O O Hf Hf Hf O O O O O O Hf Hf Hf O O Hf O O O O O O Hf O O O Ca Ca Ca O O O Ta Ca Ta O O Ta O O O O Ta O O", "tags": "0001011101010110011000000001011011100000001011011100110001011111101111011222212112112211212122221211222212212112211212122211112221121112111112121111111111111111111111", "positions_angstrom": [[1.98, 3.914, 7.836], [7.871, 2.614, 7.954], [5.545, 5.747, 6.458], [5.468, 8.48, 10.388], [4.013, 0.08, 5.878], [0.417, 0.301, 11.763], [4.359, 5.845, 10.362], [1.925, 4.225, 11.103], [9.98, 6.447, 5.076], [9.585, 8.297, 14.622], [4.756, 4.007, 8.226], [8.84, 6.556, 16.355], [0.583, 4.335, 8.566], [7.561, 9.6, 9.424], [4.123, 9.131, 11.107], [0.914, 9.46, 8.816], [7.845, 2.907, 6.339], [1.108, 3.32, 12.082], [2.067, 10.413, 9.388], [8.814, 4.104, 5.818], [8.344, 1.584, 5.504], [6.611, 7.559, 8.135], [1.002, 4.284, 5.422], [5.262, 9.753, 6.494], [1.362, 9.98, 6.302], [8.335, 0.04, 6.026], [10.143, 5.045, 5.917], [8.308, 10.372, 10.678], [5.351, 8.254, 5.87], [8.809, 6.901, 14.822], [9.814, 9.795, 11.058], [2.798, 0.661, 8.13], [7.294, 6.154, 11.18], [9.378, 1.49, 14.113], [9.875, 1.242, 12.609], [9.176, 7.733, 5.715], [5.084, 4.227, 6.656], [10.095, 8.07, 7.011], [2.203, 3.553, 6.248], [0.196, 9.522, 7.367], [6.27, 3.27, 6.088], [4.989, 9.603, 8.081], [8.656, 4.265, 13.916], [9.394, 0.018, 7.281], [8.515, 1.402, 10.181], [4.591, 4.29, 9.834], [2.123, 1.965, 5.943], [3.877, 6.257, 11.874], [7.387, 10.171, 11.977], [7.737, 3.984, 12.626], [6.756, 10.362, 6.365], [8.835, 9.25, 5.097], [3.75, 7.858, 12.08], [4.464, 10.493, 11.776], [10.26, 2.956, 8.738], [2.582, 0.539, 6.53], [6.294, 7.138, 6.588], [2.99, 9.267, 10.008], [7.734, 7.048, 5.907], [7.279, 6.925, 14.244], [8.446, 4.027, 10.116], [7.322, 4.597, 11.112], [5.922, 3.816, 10.673], [2.475, 5.459, 12.133], [1.369, 0.839, 10.54], [10.331, 5.324, 7.519], [3.264, 3.55, 10.418], [1.022, 4.983, 9.969], [8.767, 2.699, 9.275], [4.878, 5.82, 13.084], [3.7, 4.014, 5.84], [6.175, 8.862, 8.985], [8.712, 1.96, 16.855], [1.953, 7.485, 22.277], [5.45, 0.802, 23.805], [0.202, 1.115, 21.978], [5.449, 3.609, 23.743], [3.587, 2.706, 18.062], [8.953, 2.235, 22.272], [5.422, 1.259, 18.524], [9.021, 7.752, 20.093], [1.95, 0.802, 23.8], [5.619, 6.776, 18.26], [1.492, 10.298, 12.909], [5.454, 8.862, 23.751], [5.454, 7.486, 22.281], [5.464, 10.253, 19.927], [1.893, 7.812, 20.116], [3.703, 10.15, 23.376], [10.556, 5.317, 18.067], [0.204, 10.152, 23.374], [7.206, 8.062, 18.136], [3.702, 1.116, 21.985], [8.953, 6.05, 23.802], [5.448, 6.048, 23.804], [7.206, 8.894, 21.8], [3.655, 3.869, 19.77], [0.202, 6.368, 21.982], [10.457, 9.312, 16.102], [5.514, 7.78, 20.157], [1.951, 6.048, 23.798], [3.702, 6.369, 21.982], [1.949, 3.609, 23.737], [7.202, 6.37, 21.989], [7.574, 4.321, 15.153], [3.696, 3.638, 21.787], [0.2, 4.898, 23.367], [3.661, 0.165, 18.34], [0.202, 8.889, 21.796], [8.914, 5.032, 19.958], [0.203, 4.11, 19.622], [3.698, 4.899, 23.368], [5.451, 2.234, 22.276], [9.106, 10.296, 19.886], [5.276, 1.461, 16.428], [7.204, 10.152, 23.38], [5.411, 2.542, 20.163], [1.951, 2.234, 22.269], [7.238, 9.263, 19.719], [1.956, 8.86, 23.746], [8.951, 3.61, 23.741], [0.197, 3.64, 21.784], [5.838, 5.525, 14.768], [6.944, 2.516, 16.031], [0.234, 8.998, 19.659], [10.255, 0.555, 15.102], [7.2, 3.643, 21.79], [7.202, 1.12, 21.991], [8.954, 8.861, 23.754], [6.635, 2.966, 18.004], [3.811, 7.768, 18.194], [7.2, 4.9, 23.373], [7.084, 4.063, 19.631], [3.694, 9.052, 19.682], [10.544, 8.053, 17.828], [8.957, 0.803, 23.802], [8.953, 6.507, 18.345], [2.157, 2.353, 20.122], [2.067, 4.985, 19.614], [5.142, 6.262, 16.368], [7.311, 0.402, 18.352], [3.711, 8.892, 21.795], [0.197, 0.092, 17.908], [8.954, 7.488, 22.282], [7.756, 1.465, 14.401], [1.816, 10.314, 19.804], [5.178, 5.122, 19.503], [1.962, 6.482, 17.837], [5.844, 0.944, 12.995], [6.888, 7.938, 12.193], [5.193, 3.569, 15.128], [7.232, 5.477, 18.2], [2.262, 1.271, 16.48], [2.398, 0.245, 14.549], [1.356, 4.22, 13.993], [1.979, 1.204, 18.47], [4.094, 10.336, 14.414], [0.344, 2.462, 18.444], [9.148, 1.282, 18.52], [2.637, 4.382, 16.064], [9.539, 5.644, 13.963], [1.778, 9.208, 15.617], [2.751, 2.244, 14.33], [3.566, 2.817, 15.973], [8.758, 2.511, 19.957], [9.741, 3.114, 14.312]]}, "run_times": ["melt and quench of 2 cells with the learned potential PET-MAD, 64 runs (166 atoms): 2,098 to 5,606 s each on 4 vCPUs (AMD EPYC, Intel Xeon).", "r²SCAN relaxation, 128 runs (166 atoms): 123 to 838 s each on 16 vCPUs (AMD EPYC, Intel Xeon).", "HSE06 single point, 4 runs (166 atoms): 647 to 908 s each on 16 vCPUs (AMD EPYC, Intel Xeon)."]}